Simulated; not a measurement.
{"formula": "SrWO4", "space_group": "I4_1/a", "property": "an insulator's quasiparticle gap, with spin–orbit coupling", "method": {"name": "G₀W₀ with spin–orbit coupling, starting from the crystal as relaxed in r²SCAN", "program": "dft", "run_in": "G₀W₀ with spin–orbit coupling", "as_run": ["G₀W₀ from r²SCAN, by the DFT code, on the structure that r²SCAN relaxed in the DFT code, with the screening's full dependence on frequency and without phonons. Each band edge is then moved as spin–orbit coupling moves it in r²SCAN."], "by_quantity": ["band gap, least direct gap: G₀W₀ from r²SCAN, plus r²SCAN's shift by spin–orbit coupling"], "in_general": "One step of many-body perturbation theory corrects the band edges, usually r²SCAN's. With elements beyond Ni, each then moves as spin–orbit coupling moves it in r²SCAN. Excitons and phonons are left out. On 23 heavy-atom crystals it missed measured gaps by 0.2 eV on average and 0.9 at worst, mostly too wide. Beyond those, CsF's was 0.8 too narrow. Copper's filled d levels make gaps about 1 eV too narrow, probably partly because our basis is incomplete. The DFT code calculates the quasiparticle levels, and r²SCAN's with and without the coupling. Our own scripts extrapolate the first in plane waves and k-points, interpolate them onto the crystal's denser bands, and add the coupling's effect.", "caveats": ["No parameter was fitted to measurement, but r²SCAN is G₀W₀'s usual start here because it came nearest to measured gaps in tests, which may have included this crystal."]}, "notes": ["G₀W₀ from r²SCAN, by the DFT code, on the structure that r²SCAN relaxed in the DFT code, with the screening's full dependence on frequency and without phonons. Each band edge is then moved as spin–orbit coupling moves it in r²SCAN."], "values": {"band_gap_by_G₀W₀_plus_r²SCAN's_shift_by_spin–orbit_coupling_in_eV": 7.03, "least_direct_gap_by_G₀W₀_plus_r²SCAN's_shift_by_spin–orbit_coupling_in_eV": 7.03, "excess_of_the_least_direct_gap_over_the_band_gap_by_G₀W₀_plus_r²SCAN's_shift_by_spin–orbit_coupling_in_eV": 0}, "structure": {"origin_choice": 2, "cell": {"a": 5.431, "c": 11.93}, "sites": [["Sr", "4a", 0, 0.25, 0.125], ["W", "4b", 0, 0.25, 0.625], ["O", "16f", 0.1411, 0.015, 0.7076]], "relaxed_in": "r²SCAN", "starting_structure": "a calculated one from the Materials Project"}, "notes_on_the_results": {"notes": ["Band gap in G₀W₀, with spin–orbit coupling: 7.03 eV, direct, at Γ. Other k-points, in another valley or along a flat band, lie so near an edge in energy that whether the gap is direct is too close to tell. Without the coupling the band gap is 7.08 eV. The steps and the error that follow are of that gap.", "In r²SCAN, G₀W₀'s two edge states lie 4.97 eV apart. With bare exact exchange in place of r²SCAN's exchange and correlation they would lie 15.2 eV apart, so screening takes back 8.1 eV. The quasiparticles' weights Z are 0.77 at the top and 0.82 at the bottom.", "Convergence: 32 k-points, with the screening and the empty bands cut off at 100 eV, give an unconverged 6.95 eV. Extrapolating the mesh, from 16 and 32 points, changes that by 0.00 eV. Extrapolating the basis, by runs with harder PAW files and cutoffs of up to 260 eV on a coarser mesh, and by a remainder that is fitted to higher cutoffs in small cells, changes it by +0.13 eV. The numerical error is about ±0.06 eV, mostly from the basis."], "on_the_method": {"caveats": ["The numerical error is about ±0.06 eV, mostly from the basis."], "uncertainty_of_the_calculation": {"band gap": "0.06 eV"}}}, "run_times": {"this_calculation": ["G₀W₀@r²SCAN quasiparticle energies with their ground state, 5 runs (12 atoms): from 15 s (4 k-points, 448 bands, 100 eV screening cutoff) to 62 s (32 k-points, 448 bands, 100 eV screening cutoff) on 4 vCPUs (Intel Xeon), summing to 3.1 min.", "G₀W₀@r²SCAN quasiparticle energies with their ground state (12 atoms, 4 k-points, 1,737 bands, 260 eV screening cutoff): 23 s on 16 vCPUs (Intel Xeon).", "r²SCAN single point with band energies (12 atoms, 75 k-points, bands at 5 k-points): 11 s on 4 vCPUs (Intel Xeon).", "r²SCAN+SOC single point with band energies (12 atoms, 75 k-points, with a search for the band edges over many further k-points): 35 s on 16 vCPUs (Intel Xeon).", "Together these used 29 vCPU-minutes."]}}